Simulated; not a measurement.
{"formula": "ZrPd8Al2", "space_group": "C2/m", "property": "Bader charges", "method": {"name": "r²SCAN, with Bader's analysis of the density", "program": "our DFT code", "known_error": "In our tests on over 100 crystals, our DFT code's and VASP's mean charges of an element differed by 0.01 e in the median, and by about 0.3 e at most, in perchlorates, where our DFT code's match a calculation with all the electrons."}, "notes": ["Sites are numbered by element in the order of the structure's list, and are given only where an element's atoms differ by 0.05 e or more.", "A Bader charge is not an oxidation state: in a salt it's usually smaller, and in an alloy it also counts how the atoms share the space.", "Our own script averages the atoms' charges, and gives any maximum of the density on a bond between two like atoms of a non-metal or metalloid to those atoms.", "Electrons between the atoms, as in an electride, count as an atom's unless the density has a maximum there."], "structure": {"cell": {"a": 13.769, "b": 4.075, "c": 6.367, "beta": 110.98}, "sites": [["Zr", "2a", 0, 0, 0], ["Pd", "4i", 0.1096, 0, 0.4689], ["Pd", "4i", 0.1802, 0, 0.9311], ["Pd", "4i", 0.3469, 0, 0.7843], ["Pd", "4i", 0.4597, 0, 0.2735], ["Al", "4i", 0.2835, 0, 0.3441]], "relaxed_in": "r²SCAN", "starting_structure": "a calculated one from the Alexandria database"}, "values": {"mean_charges_e": {"Zr": 1.81, "Pd": -0.7, "Al": 1.89}, "charges_of_unlike_sites_e": {"Pd1": -0.83, "Pd2": -0.63, "Pd3": -0.82, "Pd4": -0.51}, "mean_basin_volumes_Å3": {"Zr": 12.5, "Pd": 17.7, "Al": 6.3}}, "ground_state": {"method": "r²SCAN", "program": "our DFT code", "energy_above_hull_meV_per_atom": 70, "magnetic_order": "none"}, "run_times": {"this_property": ["Our DFT code, r²SCAN single point with Bader charges (11 atoms, 560 k-points): 34 s on 16 vCPUs (AMD EPYC)."]}}